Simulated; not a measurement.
{"formula": "Tl3CuMn2Cl8", "space_group": "P-3m1", "property": "effective masses", "method": {"name": "r²SCAN+U+rVV10 without spin–orbit coupling or phonons, as the bare bands' conductivity masses, averaged over each edge's carriers at 300 K", "program": "The DFT code and BoltzTraP2 26.3.1"}, "notes": ["A carrier's mass is the harmonic mean over directions.", "The distance to the next band is the least at one k-point, among the states within 0.1 eV of the edge.", "The masses are averaged over magnetic domains.", "Spin–orbit coupling on its heavy atoms can change the masses markedly.", "The moments are held in their order, which a real crystal may have lost at 300 K. Another order, even of nearly the same energy, can halve or double a heavy mass.", "Values are capped at 50 mₑ. A heavier mass is only rough, and the interpolation's noise can make it far too light.", "These masses can depend strongly on the U, and with the same U two codes differed by a quarter in one of our tests. Real carriers in such a crystal may hop as small polarons, which are left out.", "The remaining notes are on the crystal's structure and ground state.", "r²SCAN binds monovalent Cu in halides too weakly against divalent Cu and the metal, by 0.3 to 0.5 eV for each Cu atom in our tests against measurement. So it makes the real CuCl, CuBr and CuI unstable, and halides with less Cu too stable.", "In our tests on five chlorides and bromides, the gap in r²SCAN with a U was up to 1.5 eV too narrow.", "With spin–orbit coupling a gap in r²SCAN+U+rVV10 is usually too narrow, so it needn't be nearer the real one than the gap without.", "r²SCAN+U+rVV10 can choose the wrong magnetic order, or give one to a crystal that really has none."], "caution": "Some of these results are doubtful; see the notes after them.", "values": {"electron_mass_mₑ": 1.2, "electron_masses_by_direction_mₑ": {"in the ab plane": 1.4, "along c": 1.0}, "electron_density_of_states_mass_mₑ": 3.2, "effective_density_of_conduction_states_at_300_K_per_cm3": 1.4e+20, "distance_to_the_next_conduction_band_of_its_spin_eV": 0.03, "hole_mass_mₑ": 8.0, "hole_masses_by_direction_mₑ": {"in the ab plane": 5.3, "along c": "over 50"}, "hole_density_of_states_mass_mₑ": 8.7, "effective_density_of_valence_states_at_300_K_per_cm3": 6.4e+20, "distance_to_the_next_valence_band_of_its_spin_eV": 0.02}, "structure": {"cell": {"a": 6.969, "c": 8.931}, "sites": [["Tl", "1a", 0, 0, 0], ["Tl", "2d", "1/3", "2/3", 0.3903], ["Cu", "1b", 0, 0, 0.5], ["Mn", "2d", "1/3", "2/3", 0.7996], ["Cl", "2d", "1/3", "2/3", 0.0575], ["Cl", "6i", 0.1586, 0.8414, 0.6803]], "relaxed_in": "r²SCAN+U+rVV10 (U = 1.7 eV on Mn)", "starting_structure": "a calculated one from the Alexandria database"}, "ground_state": {"method": "r²SCAN+U+rVV10", "program": "dft", "energy_above_hull_meV_per_atom": 106, "magnetic_order": "antiferromagnetic"}, "notes_on_the_results": {"notes": ["Holes: 5.35 mₑ in the ab plane and 520 along c, with a harmonic mean of 7.98. Their density-of-states mass, with all bands and valleys, is 8.67 mₑ. At the edge's own wavevector, the next band of its spin lies 0.10 eV lower. Among the states within 0.1 eV of the edge, that vertical distance falls to about 0.02 eV.", "The magnetic cell is twice as large as the crystal's primitive cell. That folds the bands, so the next band can be the same one, brought from another wavevector.", "The remaining notes are on the crystal's structure and ground state.", "The ground state's band edges weren't searched for again with spin–orbit coupling, so its gap with that may be too wide."], "on_the_method": {"known_error": "We have no test on magnets or on bands as narrow as its holes', whose masses depend strongly on the functional and the U, and whose real carriers often hop as small polarons."}}, "run_times": {"this_property": ["r²SCAN+U+rVV10 single point with band energies, 7 runs (28 atoms, 72 k-points, spin-polarised): from 34 s (bands at 2 k-points) to 4.4 min (bands at 320 k-points) on 16 vCPUs, summing to 14 min.", "BoltzTraP2, band interpolation and Boltzmann transport (28 atoms, 18 bands, 563 irreducible k-points): 17 s on 4 vCPUs (AMD EPYC).", "Together these used 3.8 vCPU-hours."]}}